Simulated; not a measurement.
{"material": "amorphous Sc₂Si₂O₇ on Ge", "family": "amorphous insulators on silicon, germanium and other cubic channels", "design": {"channel": "Ge", "host": "Sc", "guest": "Si", "share": 0.5, "nitrogen": 0}, "what": "one periodic stack of amorphous Sc₂Si₂O₇ and Ge(001), with two interfaces", "formula": "Sc24Ge88O100Si24", "method": "A stack is periodic, with two abrupt interfaces on Ge(001), and has no native oxide, interlayer, hydrogen or fixed charge. The insulator has just enough extra anions to take the electrons of the faces' cut bonds. The insulator was melted and quenched between the faces by the learned potential PET-MAD, with every mass set to 25 u, under restraints that keep the channel whole, its back bonds free of anions, the anions apart and the film unpolarised. Then r²SCAN relaxed it for up to about eight steps at one k-point, with the channel's inner planes held, and lined up the two sides by the potentials at their atoms. The insulator's edges are medians over 6 cells of the glass alone, which PET-MAD quenched and r²SCAN relaxed. They are from PBE0 with 1/ε∞ of exact exchange, in one snapshot of PET-MAD's zero-point and 300 K vibrations. The channel's edges are HSE06's at r²SCAN's lattice, with the valence edge raised as spin–orbit coupling raises r²SCAN's. The code is our DFT code, but for the channel's lattice and spin–orbit shift and the glass's ε∞, which are VASP's.", "check_against_measurements": {"summary": "This method failed its check, against internal photoemission from one group on 12 channels and photoemission from seven groups on silicon. Between channels, a change in the insulator's conduction edge over the channel's valence edge was 0.68 eV off (root mean square), where 0.5 was allowed and predicting no change gives 0.70. A change of insulator was 0.69 eV off for electrons, against 0.64, and 0.87 for holes, against 0.92. Without silica, both were about twice as far off as predicting no change. Against internal photoemission, the conduction edges of insulators other than silica lay 0.5 eV too low on silicon, on average, and 0.5 eV too high on germanium. Barriers for holes were 0.7 eV too high on average, and Al₂O₃'s and HfO₂'s on silicon 0.9 to 2.3 eV too high. Nine of the alloy channels weren't compared, SiGe among them. The channel's gap, which the barrier for electrons subtracts, is unchecked, as are the density, the permittivity and the bonds.", "properties": {}}, "caveats": ["The potential feels no long-range field, and it sets where the ions near the interface end up, and so the interface's dipole. Melting eight pairs again in r²SCAN moved their mean barriers by up to 0.7 eV, and the standard errors leave that out.", "A stack has a gap if r²SCAN gives it over 0.3 eV at its one k-point. The others are averaged in, and the mean is unsound if they are the majority.", "By our own rule, a cell is partly crystallised if its cations' strongest Bragg peak is over half a perfect crystal's. Glassy ones have 0.15 to 0.4 of it, and some lie between.", "The hybrid's gaps of these glasses can miss those of real films by about 2 eV either way. Silica's is 9.9 eV against a measured 8.9 (Afanas'ev and Stesmans, 2000)."], "this_stack": {"electron_barrier_ev": 2.96, "hole_barrier_ev": 3.885, "r2scan_gap_at_one_k_point_ev": 0.901}, "mean_of_all_stacks": {"electron_barrier_ev": 3.329, "hole_barrier_ev": 3.513, "percent_with_a_gap": 80.0}, "partly_crystallised": false, "strongest_bragg_peak_of_the_cations": 0.225, "mean_atom_of_the_channel_faces": {"bonds_to_insulator_anions": 2.125, "bonds_to_insulator_cations": 0.0, "bonds_along_the_face": 0.0, "share_with_under_four_bonds": 0.0}, "largest_force_left_ev_angstrom": 0.093, "quench_ps": 13.8, "structure_from_learned_potential": {"lattice_angstrom": [[11.361, 0.0, 0.0], [0.0, 11.361, 0.0], [0.0, 0.0, 32.819]], "sites_fractional": [["Ge", 0.0004, 0.9758, 0.4301], ["Ge", 0.258, 0.2637, 0.4224], ["Ge", 0.9944, 0.4713, 0.4352], ["Ge", 0.2704, 0.766, 0.4328], ["Ge", 0.4854, 0.9663, 0.4348], ["Ge", 0.7922, 0.2529, 0.4385], ["Ge", 0.4859, 0.4682, 0.4346], ["Ge", 0.7796, 0.7831, 0.4382], ["Ge", 0.1217, 0.3787, 0.3836], ["Ge", 0.3785, 0.1114, 0.391], ["Ge", 0.1292, 0.8618, 0.3866], ["Ge", 0.384, 0.6223, 0.3925], ["Ge", 0.6369, 0.3606, 0.3956], ["Ge", 0.8894, 0.1225, 0.3898], ["Ge", 0.6294, 0.8689, 0.3903], ["Ge", 0.8805, 0.6229, 0.3964], ["Ge", 0.9996, 0.2494, 0.3443], ["Ge", 0.2485, 0.9979, 0.3463], ["Ge", 0.9963, 0.7421, 0.3468], ["Ge", 0.2543, 0.5069, 0.3464], ["Ge", 0.5032, 0.2456, 0.3491], ["Ge", 0.7516, 0.0019, 0.348], ["Ge", 0.5027, 0.7472, 0.3471], ["Ge", 0.7498, 0.5, 0.3508], ["Ge", 0.125, 0.125, 0.3029], ["Ge", 0.375, 0.375, 0.3029], ["Ge", 0.125, 0.625, 0.3029], ["Ge", 0.375, 0.875, 0.3029], ["Ge", 0.625, 0.125, 0.3029], ["Ge", 0.875, 0.375, 0.3029], ["Ge", 0.625, 0.625, 0.3029], ["Ge", 0.875, 0.875, 0.3029], ["Ge", 0.0, 0.0, 0.2596], ["Ge", 0.25, 0.25, 0.2596], ["Ge", 0.0, 0.5, 0.2596], ["Ge", 0.25, 0.75, 0.2596], ["Ge", 0.5, 0.0, 0.2596], ["Ge", 0.75, 0.25, 0.2596], ["Ge", 0.5, 0.5, 0.2596], ["Ge", 0.75, 0.75, 0.2596], ["Ge", 0.125, 0.375, 0.2164], ["Ge", 0.375, 0.125, 0.2164], ["Ge", 0.125, 0.875, 0.2164], ["Ge", 0.375, 0.625, 0.2164], ["Ge", 0.625, 0.375, 0.2164], ["Ge", 0.875, 0.125, 0.2164], ["Ge", 0.625, 0.875, 0.2164], ["Ge", 0.875, 0.625, 0.2164], ["Ge", 0.0, 0.25, 0.1731], ["Ge", 0.25, 0.0, 0.1731], ["Ge", 0.0, 0.75, 0.1731], ["Ge", 0.25, 0.5, 0.1731], ["Ge", 0.5, 0.25, 0.1731], ["Ge", 0.75, 0.0, 0.1731], ["Ge", 0.5, 0.75, 0.1731], ["Ge", 0.75, 0.5, 0.1731], ["Ge", 0.125, 0.125, 0.1298], ["Ge", 0.375, 0.375, 0.1298], ["Ge", 0.125, 0.625, 0.1298], ["Ge", 0.375, 0.875, 0.1298], ["Ge", 0.625, 0.125, 0.1298], ["Ge", 0.875, 0.375, 0.1298], ["Ge", 0.625, 0.625, 0.1298], ["Ge", 0.875, 0.875, 0.1298], ["Ge", 0.0001, 0.9977, 0.0832], ["Ge", 0.251, 0.2491, 0.085], ["Ge", 0.0036, 0.5008, 0.0865], ["Ge", 0.2512, 0.7512, 0.0855], ["Ge", 0.4951, 0.0071, 0.0861], ["Ge", 0.7537, 0.2423, 0.0847], ["Ge", 0.4985, 0.5033, 0.0876], ["Ge", 0.7558, 0.7468, 0.0864], ["Ge", 0.1269, 0.3776, 0.0427], ["Ge", 0.374, 0.1314, 0.0385], ["Ge", 0.1438, 0.8869, 0.0403], ["Ge", 0.3665, 0.6152, 0.0426], ["Ge", 0.6293, 0.3814, 0.0474], ["Ge", 0.87, 0.1131, 0.0361], ["Ge", 0.6237, 0.8741, 0.0487], ["Ge", 0.894, 0.6345, 0.0423], ["Ge", 0.0104, 0.2457, 0.9999], ["Ge", 0.299, 0.9716, 0.9873], ["Ge", 0.0384, 0.7445, 0.9971], ["Ge", 0.2341, 0.507, 0.9936], ["Ge", 0.4752, 0.3027, 0.0031], ["Ge", 0.7161, 0.9875, 0.9942], ["Ge", 0.5016, 0.7472, 0.0067], ["Ge", 0.7878, 0.4752, 0.0082], ["O", 0.7307, 0.1003, 0.5551], ["O", 0.611, 0.0186, 0.9556], ["O", 0.7444, 0.5221, 0.9591], ["Sc", 0.7227, 0.8003, 0.8348], ["Si", 0.2902, 0.7556, 0.7882], ["O", 0.8048, 0.1107, 0.8435], ["O", 0.1044, 0.9947, 0.4687], ["O", 0.6464, 0.7752, 0.7786], ["O", 0.0584, 0.5207, 0.48], ["O", 0.9164, 0.9844, 0.7218], ["Sc", 0.2289, 0.1281, 0.9195], ["O", 0.8324, 0.412, 0.8027], ["Si", 0.7503, 0.5282, 0.8054], ["O", 0.2088, 0.1803, 0.7426], ["Si", 0.7066, 0.4494, 0.6473], ["O", 0.5406, 0.2924, 0.9551], ["Sc", 0.5425, 0.1668, 0.9133], ["O", 0.528, 0.9789, 0.6314], ["O", 0.5407, 0.3226, 0.8755], ["O", 0.9766, 0.4642, 0.9281], ["O", 0.6257, 0.7072, 0.7064], ["O", 0.5279, 0.752, 0.6368], ["O", 0.1908, 0.9349, 0.9442], ["O", 0.7238, 0.7849, 0.4894], ["O", 0.5739, 0.7312, 0.9581], ["Si", 0.2273, 0.2383, 0.5148], ["O", 0.8893, 0.2709, 0.5545], ["O", 0.3851, 0.788, 0.8252], ["Si", 0.1231, 0.0114, 0.518], ["O", 0.8896, 0.3671, 0.4535], ["O", 0.0177, 0.288, 0.8171], ["O", 0.1104, 0.8342, 0.8734], ["O", 0.3917, 0.8862, 0.6885], ["O", 0.8929, 0.7648, 0.5495], ["O", 0.8471, 0.7581, 0.7269], ["Si", 0.2258, 0.8671, 0.9012], ["O", 0.4526, 0.4779, 0.5626], ["Sc", 0.0515, 0.1196, 0.7281], ["O", 0.1224, 0.2905, 0.5435], ["O", 0.0071, 0.0893, 0.5317], ["O", 0.5461, 0.542, 0.8983], ["O", 0.1142, 0.1321, 0.8685], ["O", 0.7455, 0.4528, 0.8836], ["O", 0.0272, 0.4573, 0.7612], ["O", 0.1365, 0.634, 0.9812], ["O", 0.2234, 0.6249, 0.792], ["Si", 0.9466, 0.3549, 0.7806], ["O", 0.2804, 0.9752, 0.8735], ["Sc", 0.9794, 0.8644, 0.7645], ["O", 0.5741, 0.0105, 0.4755], ["O", 0.7021, 0.1049, 0.6556], ["O", 0.1195, 0.6341, 0.5476], ["Si", 0.3893, 0.4463, 0.521], ["Sc", 0.4312, 0.6722, 0.8711], ["O", 0.7428, 0.5726, 0.7585], ["Sc", 0.7372, 0.9815, 0.6059], ["O", 0.2719, 0.3345, 0.7998], ["O", 0.8366, 0.7819, 0.8929], ["O", 0.9983, 0.7096, 0.7979], ["Si", 0.0479, 0.2546, 0.8631], ["Sc", 0.1929, 0.8601, 0.6671], ["O", 0.8717, 0.3431, 0.9888], ["Sc", 0.9891, 0.7069, 0.8576], ["O", 0.0227, 0.0386, 0.7863], ["Sc", 0.623, 0.4736, 0.5526], ["Sc", 0.3983, 0.3986, 0.9157], ["O", 0.6783, 0.3948, 0.6054], ["O", 0.1866, 0.7121, 0.4733], ["O", 0.7979, 0.6378, 0.8338], ["Si", 0.8333, 0.1277, 0.8906], ["O", 0.8665, 0.9135, 0.4525], ["Sc", 0.6815, 0.6469, 0.9199], ["Si", 0.0158, 0.2076, 0.5594], ["O", 0.5063, 0.9977, 0.7743], ["O", 0.4466, 0.2191, 0.7674], ["O", 0.7866, 0.1654, 0.4853], ["O", 0.1317, 0.8958, 0.5439], ["O", 0.5093, 0.1268, 0.7009], ["Sc", 0.7869, 0.2082, 0.7006], ["O", 0.7432, 0.3736, 0.6851], ["Si", 0.435, 0.8641, 0.6419], ["Sc", 0.0764, 0.6268, 0.7542], ["O", 0.9092, 0.241, 0.7517], ["O", 0.1321, 0.3624, 0.8784], ["O", 0.3766, 0.415, 0.9825], ["Si", 0.304, 0.2117, 0.778], ["Si", 0.0017, 0.0906, 0.643], ["O", 0.7563, 0.8149, 0.6436], ["O", 0.5239, 0.0143, 0.8773], ["Sc", 0.4212, 0.9793, 0.8314], ["O", 0.2802, 0.5221, 0.5044], ["O", 0.6835, 0.1456, 0.7528], ["Si", 0.1602, 0.5988, 0.5033], ["O", 0.2202, 0.4758, 0.9375], ["Sc", 0.7175, 0.9848, 0.5045], ["O", 0.9484, 0.1836, 0.6764], ["Sc", 0.2233, 0.4727, 0.8282], ["Si", 0.5866, 0.0361, 0.6737], ["Si", 0.8807, 0.8716, 0.9297], ["O", 0.8883, 0.007, 0.9118], ["O", 0.3471, 0.5155, 0.8655], ["O", 0.704, 0.589, 0.6484], ["O", 0.3373, 0.7778, 0.908], ["O", 0.3486, 0.2408, 0.9057], ["Si", 0.7239, 0.7073, 0.7436], ["O", 0.193, 0.8619, 0.7894], ["O", 0.3492, 0.3078, 0.5206], ["Sc", 0.9182, 0.8519, 0.6756], ["O", 0.0528, 0.7981, 0.6365], ["Sc", 0.1533, 0.0007, 0.8261], ["O", 0.696, 0.6303, 0.5499], ["O", 0.6965, 0.8768, 0.5563], ["O", 0.4077, 0.8575, 0.9836], ["O", 0.1046, 0.0231, 0.67], ["Sc", 0.8283, 0.3701, 0.9269], ["O", 0.5006, 0.4762, 0.4884], ["O", 0.3681, 0.3683, 0.4325], ["O", 0.9313, 0.241, 0.8923], ["O", 0.9941, 0.802, 0.9482], ["O", 0.2384, 0.0978, 0.5236], ["O", 0.0994, 0.5771, 0.8721], ["O", 0.0478, 0.1689, 0.6055], ["O", 0.9041, 0.9936, 0.6282], ["Sc", 0.506, 0.8446, 0.7366], ["O", 0.3101, 0.8476, 0.6202], ["O", 0.6796, 0.3292, 0.5254], ["O", 0.079, 0.777, 0.7174], ["O", 0.5897, 0.7708, 0.8792], ["O", 0.6182, 0.4915, 0.8214], ["O", 0.6266, 0.9322, 0.7031], ["Sc", 0.8337, 0.0693, 0.7873], ["O", 0.3792, 0.0491, 0.9466], ["O", 0.7899, 0.8697, 0.9678], ["Sc", 0.0518, 0.7721, 0.5736], ["Si", 0.6539, 0.7235, 0.6573], ["O", 0.1795, 0.2499, 0.468], ["Si", 0.6116, 0.4412, 0.8682], ["O", 0.2989, 0.0964, 0.8092], ["O", 0.3771, 0.8654, 0.4532], ["Si", 0.7566, 0.7517, 0.5393], ["Si", 0.7685, 0.2253, 0.5328], ["O", 0.7331, 0.1953, 0.9162], ["O", 0.1052, 0.1973, 0.9609], ["Si", 0.5391, 0.1225, 0.7502], ["Sc", 0.5046, 0.8977, 0.9267], ["O", 0.837, 0.9003, 0.8045], ["Si", 0.1022, 0.4787, 0.9086], ["O", 0.367, 0.7449, 0.7482]]}, "structure_after_r2scan": {"lattice_angstrom": [[11.361, 0.0, 0.0], [0.0, 11.361, 0.0], [0.0, 0.0, 32.819]], "sites_fractional": [["Ge", 0.9982, 0.9797, 0.4287], ["Ge", 0.2566, 0.2651, 0.4219], ["Ge", 0.9899, 0.478, 0.4345], ["Ge", 0.2699, 0.7697, 0.4323], ["Ge", 0.4845, 0.9687, 0.4333], ["Ge", 0.7914, 0.26, 0.4362], ["Ge", 0.4818, 0.4674, 0.4333], ["Ge", 0.7778, 0.787, 0.4361], ["Ge", 0.1215, 0.3829, 0.3846], ["Ge", 0.375, 0.1126, 0.3909], ["Ge", 0.1282, 0.8643, 0.3864], ["Ge", 0.3811, 0.6231, 0.3928], ["Ge", 0.6354, 0.3655, 0.3948], ["Ge", 0.8889, 0.1268, 0.3893], ["Ge", 0.6273, 0.8713, 0.3893], ["Ge", 0.8794, 0.6264, 0.3953], ["Ge", 0.0017, 0.2522, 0.3439], ["Ge", 0.2487, 0.9981, 0.3454], ["Ge", 0.9975, 0.7437, 0.3459], ["Ge", 0.2542, 0.5074, 0.3458], ["Ge", 0.5019, 0.2461, 0.3487], ["Ge", 0.7523, 0.0026, 0.3472], ["Ge", 0.5019, 0.7463, 0.3465], ["Ge", 0.7501, 0.5015, 0.3495], ["Ge", 0.125, 0.125, 0.3029], ["Ge", 0.375, 0.375, 0.3029], ["Ge", 0.125, 0.625, 0.3029], ["Ge", 0.375, 0.875, 0.3029], ["Ge", 0.625, 0.125, 0.3029], ["Ge", 0.875, 0.375, 0.3029], ["Ge", 0.625, 0.625, 0.3029], ["Ge", 0.875, 0.875, 0.3029], ["Ge", 0.0, 0.0, 0.2596], ["Ge", 0.25, 0.25, 0.2596], ["Ge", 0.0, 0.5, 0.2596], ["Ge", 0.25, 0.75, 0.2596], ["Ge", 0.5, 0.0, 0.2596], ["Ge", 0.75, 0.25, 0.2596], ["Ge", 0.5, 0.5, 0.2596], ["Ge", 0.75, 0.75, 0.2596], ["Ge", 0.125, 0.375, 0.2164], ["Ge", 0.375, 0.125, 0.2164], ["Ge", 0.125, 0.875, 0.2164], ["Ge", 0.375, 0.625, 0.2164], ["Ge", 0.625, 0.375, 0.2164], ["Ge", 0.875, 0.125, 0.2164], ["Ge", 0.625, 0.875, 0.2164], ["Ge", 0.875, 0.625, 0.2164], ["Ge", 0.0, 0.25, 0.1731], ["Ge", 0.25, 0.0, 0.1731], ["Ge", 0.0, 0.75, 0.1731], ["Ge", 0.25, 0.5, 0.1731], ["Ge", 0.5, 0.25, 0.1731], ["Ge", 0.75, 0.0, 0.1731], ["Ge", 0.5, 0.75, 0.1731], ["Ge", 0.75, 0.5, 0.1731], ["Ge", 0.125, 0.125, 0.1298], ["Ge", 0.375, 0.375, 0.1298], ["Ge", 0.125, 0.625, 0.1298], ["Ge", 0.375, 0.875, 0.1298], ["Ge", 0.625, 0.125, 0.1298], ["Ge", 0.875, 0.375, 0.1298], ["Ge", 0.625, 0.625, 0.1298], ["Ge", 0.875, 0.875, 0.1298], ["Ge", 0.9968, 0.9992, 0.0833], ["Ge", 0.2481, 0.2513, 0.0852], ["Ge", 0.0005, 0.503, 0.0869], ["Ge", 0.2481, 0.7532, 0.0859], ["Ge", 0.493, 0.0091, 0.0862], ["Ge", 0.7512, 0.2423, 0.0846], ["Ge", 0.4964, 0.5043, 0.0877], ["Ge", 0.7532, 0.7487, 0.0867], ["Ge", 0.1199, 0.3774, 0.0428], ["Ge", 0.368, 0.1321, 0.038], ["Ge", 0.1358, 0.8857, 0.0402], ["Ge", 0.3591, 0.6139, 0.043], ["Ge", 0.6232, 0.3787, 0.0471], ["Ge", 0.8635, 0.1106, 0.035], ["Ge", 0.6175, 0.8722, 0.0484], ["Ge", 0.8869, 0.6336, 0.0421], ["Ge", 0.0016, 0.247, 0.0], ["Ge", 0.284, 0.9761, 0.9889], ["Ge", 0.0305, 0.7435, 0.998], ["Ge", 0.2254, 0.5064, 0.9945], ["Ge", 0.4681, 0.302, 0.003], ["Ge", 0.7073, 0.9806, 0.993], ["Ge", 0.4864, 0.7511, 0.0083], ["Ge", 0.7797, 0.4753, 0.0091], ["O", 0.7225, 0.1083, 0.5529], ["O", 0.5993, 0.0235, 0.957], ["O", 0.7353, 0.5243, 0.9602], ["Sc", 0.7088, 0.7996, 0.8333], ["Si", 0.295, 0.7575, 0.7896], ["O", 0.7948, 0.1144, 0.8456], ["O", 0.0994, 0.9935, 0.4687], ["O", 0.633, 0.7736, 0.7767], ["O", 0.0459, 0.5365, 0.4795], ["O", 0.8991, 0.9902, 0.7178], ["Sc", 0.2192, 0.129, 0.9186], ["O", 0.816, 0.413, 0.8012], ["Si", 0.7372, 0.5315, 0.8032], ["O", 0.1925, 0.1834, 0.744], ["Si", 0.691, 0.4562, 0.6444], ["O", 0.5292, 0.2945, 0.9542], ["Sc", 0.5352, 0.1711, 0.9117], ["O", 0.5105, 0.9841, 0.6309], ["O", 0.5347, 0.3261, 0.875], ["O", 0.9685, 0.4694, 0.9287], ["O", 0.6103, 0.7121, 0.7036], ["O", 0.5116, 0.7577, 0.6345], ["O", 0.1774, 0.9401, 0.9446], ["O", 0.7249, 0.7849, 0.4877], ["O", 0.5523, 0.7327, 0.959], ["Si", 0.2203, 0.242, 0.5143], ["O", 0.8801, 0.2793, 0.5524], ["O", 0.3919, 0.7828, 0.8265], ["Si", 0.1135, 0.0161, 0.5176], ["O", 0.8863, 0.3735, 0.4532], ["O", 0.0013, 0.2905, 0.8172], ["O", 0.0986, 0.8358, 0.8742], ["O", 0.3769, 0.8867, 0.6881], ["O", 0.8908, 0.7535, 0.5482], ["O", 0.83, 0.7599, 0.7248], ["Si", 0.2129, 0.8722, 0.9017], ["O", 0.4379, 0.4886, 0.5604], ["Sc", 0.037, 0.123, 0.7267], ["O", 0.1144, 0.2959, 0.5423], ["O", 0.9971, 0.0963, 0.5295], ["O", 0.5374, 0.5419, 0.9006], ["O", 0.1017, 0.1356, 0.8676], ["O", 0.7384, 0.459, 0.8837], ["O", 0.0159, 0.4694, 0.7642], ["O", 0.1324, 0.6368, 0.982], ["O", 0.2149, 0.6356, 0.7942], ["Si", 0.9352, 0.3617, 0.7804], ["O", 0.2649, 0.9803, 0.8734], ["Sc", 0.945, 0.8704, 0.7616], ["O", 0.575, 0.0112, 0.474], ["O", 0.6875, 0.111, 0.6542], ["O", 0.1251, 0.6379, 0.5473], ["Si", 0.3792, 0.4499, 0.5187], ["Sc", 0.4239, 0.674, 0.8738], ["O", 0.7244, 0.5714, 0.7558], ["Sc", 0.7242, 0.9924, 0.6029], ["O", 0.2586, 0.3424, 0.7992], ["O", 0.8366, 0.7887, 0.8894], ["O", 0.9933, 0.7291, 0.7976], ["Si", 0.037, 0.2588, 0.8629], ["Sc", 0.176, 0.8664, 0.6668], ["O", 0.8642, 0.3457, 0.9892], ["Sc", 0.9816, 0.7106, 0.8569], ["O", 0.006, 0.0366, 0.7842], ["Sc", 0.6082, 0.4818, 0.5494], ["Sc", 0.3891, 0.399, 0.9165], ["O", 0.6543, 0.4026, 0.6033], ["O", 0.1869, 0.7205, 0.4738], ["O", 0.7912, 0.642, 0.8294], ["Si", 0.826, 0.1322, 0.8925], ["O", 0.8625, 0.9189, 0.4509], ["Sc", 0.6672, 0.6533, 0.923], ["Si", 0.0057, 0.2146, 0.5573], ["O", 0.4926, 0.0036, 0.7736], ["O", 0.432, 0.2256, 0.7659], ["O", 0.7813, 0.173, 0.4833], ["O", 0.1166, 0.903, 0.545], ["O", 0.4948, 0.1301, 0.7001], ["Sc", 0.7739, 0.2151, 0.6989], ["O", 0.7327, 0.3791, 0.6812], ["Si", 0.4184, 0.8688, 0.641], ["Sc", 0.0711, 0.6404, 0.7551], ["O", 0.8997, 0.2487, 0.7505], ["O", 0.1217, 0.3659, 0.8781], ["O", 0.3668, 0.4133, 0.9833], ["Si", 0.2907, 0.2186, 0.7782], ["Si", 0.9883, 0.0981, 0.6412], ["O", 0.74, 0.8223, 0.6413], ["O", 0.5068, 0.0146, 0.8776], ["Sc", 0.4033, 0.9797, 0.8305], ["O", 0.2691, 0.5183, 0.4993], ["O", 0.6689, 0.1539, 0.7521], ["Si", 0.1556, 0.6048, 0.5017], ["O", 0.2107, 0.4754, 0.9382], ["Sc", 0.7207, 0.9897, 0.5014], ["O", 0.9349, 0.1901, 0.6748], ["Sc", 0.2147, 0.4808, 0.8287], ["Si", 0.5725, 0.0414, 0.6723], ["Si", 0.8728, 0.8727, 0.9284], ["O", 0.8809, 0.0119, 0.9139], ["O", 0.3384, 0.5187, 0.8669], ["O", 0.6907, 0.5956, 0.646], ["O", 0.3264, 0.7853, 0.9085], ["O", 0.3407, 0.2414, 0.9053], ["Si", 0.7068, 0.7062, 0.741], ["O", 0.2171, 0.877, 0.793], ["O", 0.3425, 0.3105, 0.5209], ["Sc", 0.899, 0.859, 0.6722], ["O", 0.0369, 0.8029, 0.6363], ["Sc", 0.1419, 0.0081, 0.8238], ["O", 0.683, 0.6384, 0.5495], ["O", 0.7039, 0.8831, 0.5538], ["O", 0.393, 0.8621, 0.9865], ["O", 0.0907, 0.0306, 0.6684], ["Sc", 0.8197, 0.3758, 0.9275], ["O", 0.4937, 0.4813, 0.4875], ["O", 0.3789, 0.3529, 0.434], ["O", 0.9228, 0.2458, 0.8933], ["O", 0.9823, 0.8044, 0.95], ["O", 0.2286, 0.1018, 0.5241], ["O", 0.0921, 0.5799, 0.8722], ["O", 0.0353, 0.1755, 0.6037], ["O", 0.8899, 0.0016, 0.6264], ["Sc", 0.4955, 0.85, 0.7355], ["O", 0.2923, 0.8543, 0.6198], ["O", 0.6705, 0.337, 0.5232], ["O", 0.0689, 0.7874, 0.7189], ["O", 0.5866, 0.7673, 0.8802], ["O", 0.6069, 0.4996, 0.8224], ["O", 0.6139, 0.9382, 0.7018], ["Sc", 0.8169, 0.0825, 0.7885], ["O", 0.3672, 0.0481, 0.9468], ["O", 0.7693, 0.8625, 0.9624], ["Sc", 0.047, 0.771, 0.5731], ["Si", 0.6385, 0.7292, 0.6545], ["O", 0.1753, 0.2532, 0.4674], ["Si", 0.6042, 0.4465, 0.8689], ["O", 0.2882, 0.1078, 0.8109], ["O", 0.3763, 0.8692, 0.4525], ["Si", 0.7542, 0.7531, 0.5374], ["Si", 0.7596, 0.2332, 0.5302], ["O", 0.7253, 0.1995, 0.9178], ["O", 0.0953, 0.2008, 0.9604], ["Si", 0.5247, 0.1283, 0.7493], ["Sc", 0.4872, 0.9065, 0.9289], ["O", 0.8092, 0.9123, 0.8013], ["Si", 0.0937, 0.4814, 0.9087], ["O", 0.3658, 0.7401, 0.7487]]}, "definitions": "The barrier for holes is the channel's valence edge less the insulator's, and that for electrons is the insulator's conduction edge less the channel's. By our own rule, the glass's valence edge passes over one filled level for every 20 anions, which in oxides usually puts it 0.2 to 0.7 eV under the highest, and with nitrogen can put it further. Its conduction edge passes over up to as many empty levels that are spread over fewer than ten atoms.", "run_times": ["r²SCAN and HSE06 on the channel's crystal in our DFT code (8 atoms): 44 s on 16 vCPUs (Intel Xeon).", "melt, quench and vibrations of the glass with PET-MAD, 6 runs (110 atoms): 1,724 to 2,504 s each on 4 vCPUs (AMD EPYC).", "r²SCAN relaxation of the glass in our DFT code, 6 runs (110 atoms): 144 to 370 s each on 16 vCPUs (AMD EPYC, Intel Xeon).", "levels of the glass in our DFT code, once with HSE06 and twice with dielectric-dependent PBE0, 6 runs (110 atoms): 204 to 1,012 s each on 16 vCPUs (AMD EPYC).", "melt and quench of the insulator on the channel with PET-MAD, 10 runs (236 atoms): 1,069 to 1,780 s each on 16 vCPUs (AMD EPYC).", "r²SCAN relaxation of the stack in our DFT code, 10 runs (236 atoms): 254 to 833 s each on 16 vCPUs (AMD EPYC, Intel Xeon)."]}